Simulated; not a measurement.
{"formula": "Cs2Sr2(CO3)3", "space_group": "I2_13", "property": "refractive index and optical absorption", "method": {"name": "r²SCAN by independent particles, moved to HSE06's gap, without excitons, local fields, phonons or spin–orbit coupling", "program": "dft", "known_error": "In our tests on 54 crystals with direct gaps over 1.2 eV, it missed the refractive index measured below the gap by 3% on average, while Abbe numbers were about a quarter too high, and absorption near the edge was often only half the measured."}, "notes": ["The onsets share the error of HSE06's gap. In our tests on 19 crystals other than halides to which it gave over 6 eV, HSE06 missed the measured gap, mostly an edge of absorption, by 0.65 eV on average, and was usually too narrow.", "Coordinates of k are in the reciprocal axes of the conventional cell.", "The remaining notes are on the crystal's structure and ground state.", "The gap in r²SCAN is typically 20 to 30% too narrow, by our tests."], "values": {"refractive_index_at_long_wavelengths": 1.63, "electronic_permittivity": 2.66, "refractive_index_at_589_nm": 1.65, "abbe_number": 63, "onset_of_direct_absorption_at_1_per_μm_eV": 6.83, "onset_above_band_gap_eV": 0.34, "onset_of_direct_absorption_at_10_per_μm_eV": 7.81, "direct_absorption_at_589_nm_per_μm": 0, "efficiency_of_an_ideal_solar_cell_0.5_μm_thick_by_direct_absorption_percent": 0.0}, "structure": {"cell": {"a": 10.058}, "sites": [["Cs", "8a", 0.305, 0.305, 0.305], ["Sr", "8a", 0.0468, 0.0468, 0.0468], ["C", "12b", 0.3448, 0, 0.25], ["O", "12b", 0.4732, 0, 0.25], ["O", "24c", -0.0037, 0.3612, 0.2818]], "relaxed_in": "r²SCAN", "starting_structure": "a calculated one from the Materials Project"}, "ground_state": {"method": "r²SCAN", "program": "dft", "energy_above_hull_meV_per_atom": 2, "magnetic_order": "none"}, "notes_on_the_results": {"notes": ["Every transition is moved up by 1.23 eV, which makes the least direct gap 6.49 eV, as in HSE06. That is also its band gap.", "The transition across r²SCAN's least direct gap, at a point near k = (0.94, 0.03, 0.01), is weak: its Kane energy 2|p|²/m is 0.04 eV, as a mean over polarisations. Several states lie at each end, and the Kane energy is summed over those at one end. The first transition at that point whose mean Kane energy is 1 eV or more lies 1.15 eV higher.", "Direct absorption that is under 1 per μm, but can still matter in a thick piece, begins at the least direct gap of 6.49 eV.", "Up to 13 eV, the mean ε₂, smoothed, has peaks of 3.3 at 8.8 eV and 2.0 at 11.6 eV."]}, "run_times": {"this_property": ["HSE06 single point with band energies (32 atoms, 3×3×3 k-mesh, bands at 5 k-points): 87 s on 16 vCPUs (AMD EPYC).", "r²SCAN single point with independent-particle optics, 2 runs (32 atoms, 32 k-points): 40 s (1 k-point for the optics, 84 empty bands) and 14 min (125 empty bands) on 4 vCPUs (AMD EPYC).", "Together these used 80 vCPU-minutes."]}}